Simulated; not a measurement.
{"formula": "Na2TlPaTe4", "space_group": "P2/m", "property": "band gap", "method": {"name": "HSE06, without phonons or spin–orbit coupling, but for the values that name the coupling", "program": "dft", "known_error": "In our three tests on gaps that end in an empty f level, HSE06 without spin–orbit coupling lay 0 to 1.1 eV above the measured optical gap."}, "notes": ["HSE06's band edges were sought on its k-mesh, at points where the ground state's bands lie at or near their edges, and where its own levels pointed to a narrower gap. So a place that symmetry doesn't fix is usually taken from those bands, and is only rough.", "The change that spin–orbit coupling makes to the gap is from HSE06 made self-consistent with it.", "Coordinates of k are in the reciprocal axes of the conventional cell.", "The remaining notes are on the crystal's structure and ground state.", "Few compounds of Pa have been made, so a missing competing phase is likelier than usual.", "The ground state's two gaps alone don't show whether spin–orbit coupling has inverted the bands."], "values": {"band_gap_eV": 0.94, "gap_type": "indirect", "valence_top_at": "zone-boundary point k = (0, 0, 0.5)", "conduction_bottom_at": "near k = (0.49, 0.37, −0.49)", "least_direct_gap_eV": 1.31, "least_direct_gap_at": "zone-boundary point k = (0, 0.5, 0)", "band_gap_with_spin_orbit_eV": 0.78, "least_direct_gap_with_spin_orbit_eV": 1.08}, "structure": {"cell": {"a": 7.548, "b": 4.518, "c": 8.213, "beta": 108.95}, "sites": [["Na", "1a", 0, 0, 0], ["Na", "1f", 0, 0.5, 0.5], ["Tl", "1e", 0.5, 0.5, 0], ["Pa", "1g", 0.5, 0, 0.5], ["Te", "2m", 0.2623, 0, 0.7195], ["Te", "2n", 0.2665, 0.5, 0.276]], "relaxed_in": "r²SCAN+rVV10", "starting_structure": "a calculated one from the Alexandria database"}, "ground_state": {"method": "r²SCAN+rVV10", "program": "dft", "energy_above_hull_meV_per_atom": 33, "band_gap_eV": 0.36, "band_gap_with_spin_orbit_eV": 0.17, "magnetic_order": "none"}, "run_times": {"this_property": ["HSE06 single point with band energies, 3 runs (8 atoms): from 2.1 min (16 k-points, bands at 3 k-points) to 3.9 min (54 k-points, bands at 9 k-points) on 16 vCPUs (Intel Xeon), summing to 8.1 min.", "HSE06 single point, 3 runs (8 atoms): from 25 s (16 k-points) to 72 s (54 k-points) on 16 vCPUs (Intel Xeon), summing to 2.8 min.", "HSE06+SOC single point with band energies (8 atoms, 45 k-points, bands at 4 k-points): 6.3 min on 32 vCPUs (Intel Xeon).", "Together these used 6.3 vCPU-hours."]}}